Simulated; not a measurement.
{"formula": "Ir2Sn3", "space_group": "P6_3/mmc", "property": "optical response and colour of a metal", "method": {"name": "r²SCAN", "program": "dft", "known_error": "In our tests on 21 metals, its reflectance near 633 nm missed the measured one by 4 percentage points in the median, but by 19 to 28 in copper, TiN and AuAl₂, and in an earlier test by 38 in VN."}, "notes": ["The spectrum is that of independent particles, without local fields or spin–orbit coupling. The free electrons' damping isn't calculated, but taken as 0.1 eV. The transitions between bands are smeared by 0.1 eV, and their lifetimes, which would smooth peaks and dips, are left out.", "A reflectance is a flat surface's at normal incidence, and the colour is that of its mirror reflection in daylight. They and ε are means over polarisations. The film is free-standing and has that mean ε, and the sunlight is AM1.5G. The sphere is far smaller than the wavelength, and a value for a range is a mean over photon energy.", "The lowest plasmon is taken as the first energy at which ε₁ rises through zero with an ε₂ under 2, or under 5 if that zero is sharp. The strongest peak of energy loss can lie far higher. Over 8 eV ε₁ often grazes zero, so the plasmon can be many eV wide, and another zero could have counted. Its energy hasn't been tested against measurement."], "structure": {"cell": {"a": 4.231, "c": 13.31}, "sites": [["Ir", "4f", "1/3", "2/3", 0.1455], ["Sn", "2b", 0, 0, 0.25], ["Sn", "4f", "1/3", "2/3", 0.5672]], "relaxed_in": "r²SCAN", "starting_structure": "a calculated one from the Alexandria database"}, "values": {"unscreened_plasma_energy_of_free_electrons_eV": 5.18, "least_unscreened_plasma_energy_over_polarisations_eV": 3.23, "polarisation_of_plasmon_and_onset": "across c", "lowest_plasmon_eV": 16.47, "interband_onset_eV": null, "reflectance_percent": {"450 nm": 47, "550 nm": 46, "633 nm": 48, "650 nm": 49}, "permittivity_at_633_nm": {"ε1": 1.5, "ε2": 15}, "interband_ε2": {"0.5 eV": 37, "0.75 eV": 26, "1 eV": 18, "1.25 eV": 26, "1.5 eV": 21, "2 eV": 15, "3 eV": 13, "5 eV": 9.2}, "colour_CIELAB": {"L*": 74, "a*": 3, "b*": 0, "C*": 3}, "sunlight_absorbed_by_an_opaque_piece_percent": 44, "daylight_through_a_10_nm_film_percent": 30, "width_of_hyperbolic_range_eV": 0.0, "absorption_of_a_small_sphere_in_water_um2_per_um3": {"400 to 700 nm": 15, "700 to 1350 nm": 6.0}, "mean_interband_ε2_from_800_to_2500_nm": 24}, "ground_state": {"method": "r²SCAN", "program": "dft", "energy_above_hull_meV_per_atom": 21, "magnetic_order": "none"}, "notes_on_the_results": {"notes": ["The free electrons' plasma energy is 5.18 eV (5.9 across c and 3.2 along c). The plasmon is given for light polarised across c, where the crystal conducts best. That polarisation's ε₁ first rises through zero at 2.23 eV, but with an ε₂ of 15 that is too damped to count as a plasmon. The lowest zero that is sharp, or has little loss, is the plasmon at 16.47 eV.", "Up to 8 eV, the mean ε₂ of the transitions between bands has local peaks of 26 at 1.3 eV and 12 at 5.4 eV. For light polarised across c, the ε₂ of the transitions between bands is already over 1 at 0.3 eV, the lowest energy that is looked at, so no onset is given. A clear window, in which it stays under 1 just above the plasmon, is looked for only where the plasmon lies under 5 eV.", "At 633 nm, by axis, ε is −1.7 + 16i across c and 7.8 + 13i along c. Depending on the polarisation, it reflects 52% across c and 41% along c, a contrast of 11 points.", "The absorption of a small sphere of it in water has no strong, clear peak between 0.5 and 5 eV, but rises to 49 μm² per μm³ by 5 eV. The sphere's plasmon needs ε₁ near −3.5 and a small ε₂.", "From 2.71 eV to 4.27 eV, ε₁ is negative for one polarisation and positive for another, and that is the widest of several such stretches. But to count as hyperbolic it has to be larger in size than ε₂ in both, and no such range is 0.05 eV wide. Within that stretch it comes nearest at 3.72 eV, where ε is −2.5 + 10i across c and 6.5 + 17i along c."]}, "run_times": {"this_property": ["r²SCAN single point with independent-particle optics (10 atoms, 400 k-points, 158 bands, k·p interpolation between the k-points): 97 s on 4 vCPUs (AMD EPYC)."]}}